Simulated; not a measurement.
{"property": "XPS core-level shifts at a defect", "host": "rutile GeO₂", "formula": "GeO2", "space_group": "P4_2/mnm", "defect": "Os on a site of Ge", "symbol": "Os_Ge(+2)", "charge": 2, "series": ["Core-level shifts of the host's atoms around a guest on a site of Ge in rutile GeO₂"], "method": "Every value is calculated by DFT, and not measured, in the plane-wave PAW program VASP 6.6.1. The cell has 144 sites, on a lattice from r²SCAN in our DFT code, with one mean-value k-point, a cutoff of 410 eV, a finer grid for the density than usual and the PAW files Ge_d_GW, O and Os_pv. The start is the lowest state of this charge in an earlier search of many sites, shapes and spins, in r²SCAN and HSE06. Its relaxation is in the meta-GGA r²SCAN, as a closed shell. That state's bonds, charges and core levels are used to choose at most three atoms, within 5.5 Å of the defect. On that structure, r²SCAN, the screened hybrid HSE06 and the GGA PBEsol give each one's binding energy as the difference of two total energies (ΔSCF), without and with a whole core hole. Its electron leaves the cell, the valence electrons relax, and the atoms and the other core electrons are held. The hole has no spin, and there is no spin–orbit coupling. Such an energy holds a constant of the PAW file, so only its shift is given, from a reference in the same supercell. Our own code aligns each cell with the perfect one by its far atoms' core levels, and takes out the potential of a charged defect's images, as Kumagai and Oba's point charges (Phys. Rev. B 89, 195205) in the crystal's calculated static permittivity. Bader charges are from critic2, with the smooth valence density summed in the whole density's basins, so they can differ from all-electron ones. The warm-ups start from neutral atoms' density, which in a charged cell draws a harmless warning from VASP's mixer (BRMIX).", "definitions": "A positive shift is to a higher binding energy. It's that between two peaks of one sample, with one Fermi level, in the limit of few defects. A defect that moves the Fermi level also moves all the peaks together, which isn't counted. A charged defect's own potential is counted, with no screening by free carriers or by a nearby defect of the other sign. The initial-state part is from the Kohn–Sham core level in the ground state, and the screening part is the rest, which is negative where the electrons screen the hole better than at the reference. The final state is the one that an SCF with a closed shell reached, and there are no satellites, widths or intensities. Few atoms lie beside a dilute defect, so a shift doesn't show that its peak could be seen. A small v is a vacancy.", "lab_check": "This method missed its lab check, whose mark was a mean miss of 25%. On 36 shifts of a host's atom with one or two known bonds changed, r²SCAN's mean miss was 0.63 eV, or 56% of the measured shifts' mean size (59% in HSE06 and 52% in PBEsol). Of the 34 that were measured at 0.3 eV or more, it gave 33 the right sign and 1 almost no shift, but it gave the smaller shift of Si–H in silicon the wrong sign. All are lines of O, C, Si, Ge or As, so no metal's line was checked, and none was measured at a lone defect in a bulk crystal. They are of the same bond at a surface, at an interface or in a film, where its strain, screening and charge differ. Our shift was too large in 13 of the 14 where our defect was charged (mostly O–H), and too small in 15 of the 22 where it was neutral. On 6 shifts between two forms of a guest, mostly in heavily doped or implanted samples, r²SCAN's mean miss was 2.55 eV (89%), with every sign right. Most of that miss is from two shifts in SiO₂ between forms of opposite charge, which it made about 2.5 times too large.", "known_error": "In our tests in r²SCAN, a cell about twice as large moved 35 shifts at 16 charged defects by a mean 0.02 eV (1.5% of their mean size) and at most 0.08, and 12 shifts at 6 neutral ones by a mean 0.04 eV (6%) and at most 0.15, at a deep defect in silicon. A cutoff of 600 eV with harder PAW files for the light elements moved 20 shifts by a mean 0.01 eV (0.7%). Like atoms' core levels in the perfect cells differ by up to 0.04 eV, and mostly by under 0.01, so a shift of under 0.1 eV means little. Searching 47 defects again, with three times the random moves, found a state that was over 0.1 eV lower at 5 of their 154 stable charges (3%), all in oxides.", "notes": ["Os's own line isn't given, as this defect is the reference for Os's other forms in this crystal."], "lines": [{"line": "O 1s", "atom": "O4", "which": "the O whose bonds the defect changes most, or one of several such, which is on or near a site of its own, 1.9 Å from the nearest part of the defect", "neighbours_in_r²SCAN": "2 Ge at 1.90 to 1.97 Å and 1 Os at 1.92 Å", "Bader_charge_in_r²SCAN_e": -1.08, "against": "the line of O in the perfect crystal", "note": "With the hole the lowest empty level lies only 0.03 eV in r²SCAN and 0.02 eV in PBEsol above the highest filled one, at this k-point, and the far atoms feel only part of the charge that they do of a hole in the perfect crystal (66% in PBEsol). So some charge may have fallen towards that hole, or another final state may lie close by, and this shift is less sure.", "shift_eV": {"r²SCAN": 0.83, "HSE06": 0.93, "PBEsol": 0.8}, "agreement_between_methods": "The three methods agree on the sign. They span 0.13 eV, or 15% of their mean size.", "parts_in_r²SCAN_eV": {"initial_state": 1.66, "screening": -0.83}, "alignment_and_images_included_in_r²SCAN_eV": 0.56, "reference_sites_in_r²SCAN": [{"neighbours": "3 Ge at 1.88 to 1.91 Å", "Bader_charge_e": -1.29}]}, {"line": "O 1s", "atom": "O2", "which": "of the O at and around the defect, the one with the largest initial-state shift, which is on or near a site of its own, 1.9 Å from the nearest part of the defect", "neighbours_in_r²SCAN": "1 Os at 1.87 Å and 2 Ge at 1.98 Å", "Bader_charge_in_r²SCAN_e": -1.08, "against": "the line of O in the perfect crystal", "note": "With the hole the lowest empty level lies only 0.12 eV in r²SCAN and 0.05 eV in PBEsol above the highest filled one, at this k-point. So some charge may have fallen towards that hole, or another final state may lie close by, and this shift is less sure.", "shift_eV": {"r²SCAN": 1.18, "HSE06": 1.29, "PBEsol": 1.11}, "agreement_between_methods": "The three methods agree on the sign. They span 0.18 eV, or 15% of their mean size.", "parts_in_r²SCAN_eV": {"initial_state": 2.05, "screening": -0.87}, "alignment_and_images_included_in_r²SCAN_eV": 0.57, "reference_sites_in_r²SCAN": [{"neighbours": "3 Ge at 1.88 to 1.91 Å", "Bader_charge_e": -1.29}]}, {"line": "Ge 2p", "atom": "Ge18", "which": "of the Ge at and around the defect, the one with the largest initial-state shift, which is on or near a site of its own, 3.5 Å from the nearest part of the defect", "neighbours_in_r²SCAN": "6 O at 1.83 to 1.98 Å", "Bader_charge_in_r²SCAN_e": 2.59, "against": "the line of Ge in the perfect crystal", "shift_eV": {"r²SCAN": 0.67, "HSE06": 0.69, "PBEsol": 0.65}, "agreement_between_methods": "The three methods agree on the sign. They span 0.04 eV, or 6% of their mean size.", "parts_in_r²SCAN_eV": {"initial_state": 0.73, "screening": -0.06}, "alignment_and_images_included_in_r²SCAN_eV": 0.54, "reference_sites_in_r²SCAN": [{"neighbours": "6 O at 1.88 to 1.91 Å", "Bader_charge_e": 2.58}]}], "structure_in_r²SCAN": {"shape": "One Os lies on a 6-fold site of Ge, with 6 O at 1.87 to 1.92 Å.", "largest_force_eV_per_Å": 0.03, "triplet_above_the_closed_shell_at_this_structure_and_k_point_eV": 0.41, "nearest_and_most_shifted_atoms": {"columns": "atom, x, y and z (Å from the defect's middle), Bader charge (e), and initial-state shift (eV; Ge 2p and O 1s) from its own site in the perfect crystal, or for one of the defect's own atoms from its reference", "rows": ["Os1 0.000 0.000 0.000 +2.46 –", "O2 1.319 -1.319 0.000 -1.08 +2.05", "O3 -1.319 1.319 0.000 -1.08 +2.04", "O4 0.853 0.854 -1.495 -1.08 +1.66", "O5 -0.853 -0.853 -1.495 -1.08 +1.66", "O6 -0.854 -0.853 1.496 -1.08 +1.66", "O7 0.853 0.854 1.496 -1.08 +1.66", "Ge8 0.000 0.000 -2.968 +2.58 +0.56", "Ge9 0.000 0.000 2.969 +2.58 +0.56", "O10 3.035 1.334 0.000 -1.28 +0.57", "O11 -1.334 -3.035 0.000 -1.28 +0.57", "O12 -3.035 -1.333 0.000 -1.28 +0.57", "O13 1.334 3.036 0.000 -1.28 +0.57", "O14 1.349 -1.349 2.877 -1.28 +0.58", "O15 -1.350 1.350 -2.876 -1.28 +0.58", "O16 1.350 -1.349 -2.876 -1.28 +0.58", "Ge17 -2.247 2.248 -1.483 +2.59 +0.73", "Ge18 2.248 -2.248 -1.483 +2.59 +0.73"]}, "primitive_cell_Å": ["0.0000 0.0000 2.8701", "4.4116 0.0000 0.0000", "0.0000 4.4116 0.0000"], "supercell_matrix": [[3, 0, 2], [-3, 2, 0], [-3, 0, 2]], "nearest_image_Å": 12.3}, "run_times": ["r²SCAN relaxation in VASP, with core levels and a triplet's single point (144 atoms): 1,514 s on 16 vCPUs (AMD EPYC).", "r²SCAN relaxation of the perfect cell in VASP, with core levels (144 atoms): 446 s on 16 vCPUs (AMD EPYC).", "r²SCAN single point in VASP, and its Bader charges in critic2, 2 runs (144 atoms): 471 to 812 s each on 16 vCPUs (AMD EPYC).", "r²SCAN single points without a core hole and with each, in VASP, from a semilocal warm-up, 3 runs (144 atoms): 334 to 1,855 s each on 16 vCPUs (AMD EPYC, Intel Xeon).", "HSE06 single point without a core hole, in VASP, from a semilocal warm-up, 2 runs (144 atoms): 1,291 to 1,429 s each on 16 vCPUs (AMD EPYC).", "HSE06 single point with a core hole, in VASP, from a semilocal warm-up, 5 runs (144 atoms): 765 to 1,375 s each on 16 vCPUs (AMD EPYC, Intel Xeon).", "PBEsol single points without a core hole and with each, in VASP, from a semilocal warm-up, 3 runs (144 atoms): 226 to 820 s each on 16 vCPUs (AMD EPYC).", "PBEsol single point without a core hole, in VASP, from a semilocal warm-up (144 atoms): 263 s on 16 vCPUs (AMD EPYC)."]}